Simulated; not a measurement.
{"formula": "MgAg5Zn6", "space_group": "Immm", "property": "electric field gradients and quadrupole couplings", "method": {"name": "r²SCAN", "program": "dft", "known_error": "In our tests on 74 crystals, 83 quadrupole couplings of various elements lay typically 10% from the measured ones, and within 25% four times in five, though small ones can be far off."}, "notes": ["The gradients are for atoms at rest. Vzz is the tensor's principal value of largest size. A coupling is the size of eQVzz/h, for the isotope's tabulated quadrupole moment Q (Stone, IAEA, INDC(NDS)-0833, 2021). A site's number counts its element's sites in the structure's order."], "caution": "Some of these results are doubtful; see the notes after them.", "values": {"sites": {"Mg": {"Vzz_1e21_V_per_m2": 0.44, "asymmetry": 0.3, "isotope": "25Mg", "quadrupole_coupling_size_MHz": 2.12, "highest_NQR_line_MHz": 0.625}, "Ag1": {"Vzz_1e21_V_per_m2": -0.7, "asymmetry": 0.07}, "Ag2": {"Vzz_1e21_V_per_m2": 3.1, "asymmetry": 0.08}, "Ag3": {"Vzz_1e21_V_per_m2": 1.47, "asymmetry": 0.56}, "Zn1": {"Vzz_1e21_V_per_m2": -0.42, "asymmetry": 0.04, "Vzz_axis": "along c", "isotope": "67Zn", "quadrupole_coupling_size_MHz": 1.23, "highest_NQR_line_MHz": 0.367}, "Zn2": {"Vzz_1e21_V_per_m2": 0.95, "asymmetry": 0.32, "Vzz_axis": "along its bonds to Ag and Mg", "isotope": "67Zn", "quadrupole_coupling_size_MHz": 2.8, "highest_NQR_line_MHz": 0.824}}}, "structure": {"cell": {"a": 4.213, "b": 7.111, "c": 12.585}, "sites": [["Mg", "2a", 0, 0, 0], ["Ag", "2d", 0.5, 0, 0.5], ["Ag", "4i", 0, 0, 0.3286], ["Ag", "4j", 0.5, 0, 0.1595], ["Zn", "4h", 0, 0.2368, 0.5], ["Zn", "8l", 0, 0.2575, 0.1695]], "relaxed_in": "r²SCAN", "starting_structure": "a calculated one from the Alexandria database"}, "ground_state": {"method": "r²SCAN", "program": "dft", "energy_above_hull_meV_per_atom": 42, "magnetic_order": "none"}, "notes_on_the_results": {"notes": ["At Zn1, a coarser mesh of k-points changes the gradient by 19%.", "At Zn2, a coarser mesh of k-points changes the gradient by 5%.", "At Mg, Ag1, Ag2 and Ag3, a coarser mesh of k-points may change the gradient by up to a quarter, or by 0.04 × 10²¹ V/m² where it is small."]}, "run_times": {"this_property": ["r²SCAN single point with electric field gradients, 2 runs (12 atoms): 14 s (480 k-points) and 38 s (1,080 k-points) on 16 vCPUs (Intel Xeon)."]}}